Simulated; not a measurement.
{"formula": "CaMnSnO4", "space_group": "Imma", "property": "lattice thermal conductivity", "of": {"temperature_K": 300}, "method": {"name": "the phonons' Boltzmann equation with three-phonon, four-phonon and isotope scattering but none by spins, and wave-like tunnelling between branches, on forces from r²SCAN+U", "program": "The DFT code, phono3py 4.13 and FourPhonon 1.3, with our own scripts for the force constants", "known_error": "In our test of r²SCAN near 300 K on 44 crystals that are bonded in three dimensions, it lay typically 13% above single crystals' measured values and 50% above polycrystals', and one in ten was off by a factor of 2. None of those was a metal or a magnet, or held hydrogen."}, "notes": ["The crystal is taken as perfectly ordered, and any mixing of its elements on one kind of site, as in a solid solution, would usually lower the conductivity, and greatly if their masses differ widely.", "The conductivity is a mean over directions, for the perfect lattice as it is at 0 K, whether or not that survives to this temperature.", "The force constants were fitted to the forces in 50 randomly displaced supercells, with Born charges found by perturbation theory with PBEsol+U, on the crystal as relaxed in that, with a U of 3.9 eV on Mn.", "The forces are those of the antiferromagnetic state that was calculated, at 0 K. Heat that the spins carry is left out, and so is their scattering of phonons. That scattering would lower the lattice's part, above all where the spins are disordered. In our test at 300 K, MnF₂, MnO and MnTe, and NiO and Fe₂O₃ with a U, came out at 0.7 to 1.4 times their measured conductivities, but Cr₂O₃ at 3.4 times.", "The strongest bonds set the cubic forces' share, which says little of a loosely held atom.", "The carriers' medians are weighted by the heat that each mode carries, and that of the free path needn't be the product of the other two. These medians follow whichever modes still carry the heat, so more scattering can raise them.", "Branches are counted from the lowest at each wavevector.", "The phonons' mesh has 490 wavevectors, and a listed mode's share of the heat is that of all its equivalent wavevectors together. The modes nearest Γ also stand for the longer waves that the mesh misses, so their shares, and those of the lowest frequencies, depend on the mesh.", "Tunnelling between branches is in the conductivity, and is left out of the shares of the heat and of the medians.", "An element's sites are numbered in the order in which the structure lists them.", "The heat capacity and the diffusivity too are the vibrations' alone.", "Wavevectors q are in the reciprocal axes of the conventional cell.", "The values leave out spin–orbit coupling.", "The remaining notes are on the crystal's structure and ground state.", "In our tests on oxides of divalent Mn or Ni, the gap in r²SCAN with a U was mostly too narrow, by up to 1.8 eV.", "r²SCAN+U can choose the wrong magnetic order, or give one to a crystal that really has none."], "structure": {"cell": {"a": 6.379, "b": 6.423, "c": 9.354}, "sites": [["Ca", "4e", 0, 0.25, 0.613], ["Mn", "4a", 0, 0, 0], ["Sn", "4c", 0.25, 0.25, 0.25], ["O", "8h", 0, 0.0333, 0.2446], ["O", "8i", 0.2288, 0.25, 0.0323]], "relaxed_in": "r²SCAN+U (U = 1.7 eV on Mn)", "starting_structure": "a calculated one from the Alexandria database"}, "values": {"conductivity_W_per_m_K": 6.9, "conductivity_by_axis_W_per_m_K": {"a": 8.8, "b": 6.0, "c": 5.8}, "isotopically_pure_conductivity_W_per_m_K": 6.9, "conductivity_in_100_nm_grains_W_per_m_K": 4.6, "conductivity_by_axis_within_one_100_nm_grain_W_per_m_K": {"a": 5.8, "b": 4.0, "c": 3.9}, "frequency_below_which_heat_is_carried_in_100_nm_grains_cm-1": {"50%": 75, "90%": 248}, "percent_of_heat_by_the_lowest_three_branches_in_100_nm_grains": 70, "lattice_thermal_diffusivity_mm2_per_s": 2.8, "isochoric_heat_capacity_MJ_per_m3_K": 2.43, "heat_carriers": {"median_free_path_nm": 41, "median_speed_km_per_s": 3.3, "median_lifetime_ps": 11, "percent_of_heat_capacity_that_carries_half_the_heat": 0.86}, "frequency_below_which_heat_is_carried_cm-1": {"50%": 59, "90%": 194}, "percent_of_heat_by_frequency_cm-1": {"0 to 50": 35, "50 to 100": 43, "100 to 150": 8, "150 to 200": 4, "200 to 250": 3, "250 to 300": 2, "over 300": 4}, "percent_of_heat_by_branch": {"1": 22, "2": 34, "3": 24, "4": 1, "5": 2, "6": 2, "7 to 42": 15}, "modes_that_carry_the_most_heat": [{"branch": 3, "at": "q = (1/7, 0, 0)", "equivalent_wavevectors": 2, "frequency_cm-1": 51, "speed_km_per_s": 6.6, "lifetime_ps": 45, "percent_of_heat": 5.0}, {"branch": 3, "at": "q = (0, 1/7, 0)", "equivalent_wavevectors": 2, "frequency_cm-1": 44, "speed_km_per_s": 5.8, "lifetime_ps": 47, "percent_of_heat": 4.0}, {"branch": 2, "at": "q = (1/7, 1/7, 1/5)", "equivalent_wavevectors": 8, "frequency_cm-1": 46, "speed_km_per_s": 3.6, "lifetime_ps": 32, "percent_of_heat": 3.2}, {"branch": 2, "at": "q = (1/7, 1/7, 0)", "equivalent_wavevectors": 4, "frequency_cm-1": 38, "speed_km_per_s": 3.5, "lifetime_ps": 58, "percent_of_heat": 3.1}, {"branch": 3, "at": "q = (1/7, 1/7, 0)", "equivalent_wavevectors": 4, "frequency_cm-1": 59, "speed_km_per_s": 5.7, "lifetime_ps": 18, "percent_of_heat": 2.6}, {"branch": 3, "at": "q = (1/7, 0, 1/5)", "equivalent_wavevectors": 4, "frequency_cm-1": 67, "speed_km_per_s": 6.3, "lifetime_ps": 13, "percent_of_heat": 2.2}, {"branch": 2, "at": "q = (1/7, 2/7, 1/5)", "equivalent_wavevectors": 8, "frequency_cm-1": 55, "speed_km_per_s": 4.2, "lifetime_ps": 19, "percent_of_heat": 2.1}, {"branch": 3, "at": "q = (0, 0, 1/5)", "equivalent_wavevectors": 2, "frequency_cm-1": 42, "speed_km_per_s": 5.8, "lifetime_ps": 24, "percent_of_heat": 1.9}], "heat_capacity_weighted_anharmonic_linewidth_percent_of_frequency": 2.5, "cubic_forces_at_classical_thermal_displacements_percent_of_harmonic": 16, "four_phonon_percent_of_heat_carrying_phonons_scattering": 5, "tunnelling_percent_of_conductivity": 7}, "ground_state": {"method": "r²SCAN+U", "program": "dft", "energy_above_hull_meV_per_atom": 52, "magnetic_order": "antiferromagnetic"}, "notes_on_the_results": {"notes": ["The conductivity would be 5% higher without four-phonon scattering, and unchanged in the relaxation-time approximation.", "Our own correction for the longest sound waves, which phono3py's mesh samples poorly, gives 14% of the conductivity.", "The grains' walls are taken to scatter every phonon. The conductivity in grains includes 0.46 W/(m K) of tunnelling, which was calculated again with the walls' scattering added to the modes' widths. The values by axis within one grain include tunnelling.", "Tunnelling isn't calculated again for the mean values without four-phonon scattering and with one isotope of each element, but is held at 0.45 W/(m K).", "By the fitted force constants, the lowest optical mode at Γ is 102 cm⁻¹, with 81% of its kinetic energy on Mn and 14% on Sn; and the lowest mode of the waves that double the cell, at q = (0, 1/2, 1/2), is 55 cm⁻¹, moving the atoms mostly along a, with 54% of its kinetic energy on Sn, 23% on O (13% on O1) and 14% on Mn. A mode can be low because its atoms are heavy, so these shares needn't show which atom is held most loosely.", "A separate calculation of its harmonic spectrum, by frozen waves, found no imaginary mode at its own wavevectors."]}, "run_times": {"this_property": ["Drawing of randomly displaced supercells: 3 s on 4 vCPUs (AMD EPYC).", "r²SCAN+U single point, 54 runs (spin-polarised): from 32 s (84 atoms, 2×2×2 k-mesh) to 2.4 min (140 atoms, 12 k-points) on 16 vCPUs (AMD EPYC), summing to 53 min.", "PBEsol+U single point (28 atoms, 24 k-points, spin-polarised): 16 s on 4 vCPUs (AMD EPYC).", "PBEsol+U single point, 2 runs (28 atoms, spin-polarised): 13 s (96 k-points) and 16 s (128 k-points) on 16 vCPUs (AMD EPYC).", "PBEsol+U relaxation (28 atoms, 75 k-points, spin-polarised, 6 steps): 18 s on 16 vCPUs (AMD EPYC).", "PBEsol+U single point with band energies, 2 runs (28 atoms, 96 k-points, spin-polarised): 16 s (bands at 15 k-points) and 40 s (bands at 94 k-points) on 16 vCPUs (AMD EPYC).", "PBEsol+U DFPT permittivity and Born charges with their ground state (28 atoms, 72 k-points, further k-points of its own for the field's response, spin-polarised): 1.7 min on 16 vCPUs (AMD EPYC).", "phono3py and FourPhonon, phonon Boltzmann transport with three-phonon scattering and randomly sampled four-phonon processes, after a fit of force constants to given forces (14 atoms, 490 three-phonon q-points): 3.4 min on 16 vCPUs (AMD EPYC).", "Together these used 16 vCPU-hours."]}}